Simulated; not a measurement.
{"formula": "Cs2Ge4O7", "space_group": "P-3m1", "property": "spin–orbit splittings at the band edges", "method": {"name": "r²SCAN with spin–orbit coupling", "program": "dft", "known_error": "In our tests on 11 semiconductors with no atom heavier than tellurium, r²SCAN's split-off energies were typically 5% under the measured ones (in Carrier and Wei, arXiv:cond-mat/0403409), while its gaps are usually too narrow, and its spin splittings have had only one test against measurement (Sakano et al., arXiv:1205.3005)."}, "notes": ["The bands, and so the gap, were made self-consistent with spin–orbit coupling, with no atom moved.", "The crystal has an inversion, which with time reversal keeps every level twofold, so no band's spins are split.", "Coordinates of k are in the reciprocal axes of the conventional cell.", "The remaining notes are on the crystal's structure and ground state.", "The gap in r²SCAN is typically 20 to 30% too narrow, by our tests."], "values": {"r²SCAN_gap_without_the_coupling_eV": 3.74, "r²SCAN_gap_with_the_coupling_eV": 3.74, "valence_top_at": "near k = (0.19, 0.17, 0)", "conduction_bottom_at": "Γ", "valence_spin_splitting_meV": 0, "valence_spin_splitting_coefficient_α_eV_Å": 0, "conduction_spin_splitting_meV": 0, "conduction_spin_splitting_coefficient_α_eV_Å": 0}, "structure": {"cell": {"a": 5.615, "c": 8.933}, "sites": [["Cs", "2d", "1/3", "2/3", 0.401], ["Ge", "2c", 0, 0, 0.1937], ["Ge", "2d", "1/3", "2/3", 0.8597], ["O", "1a", 0, 0, 0], ["O", "6i", 0.1698, 0.8302, 0.7387]], "relaxed_in": "r²SCAN", "starting_structure": "a guess, made by putting other elements into another crystal's structure, and relaxing or resizing it with learned potentials"}, "ground_state": {"method": "r²SCAN", "program": "dft", "energy_above_hull_meV_per_atom": 0, "magnetic_order": "none"}, "notes_on_the_results": {"notes": ["Without the coupling, neither edge is a threefold level that lies clear of the other bands, so no split-off energy is given."]}, "run_times": {"this_property": ["r²SCAN+SOC single point with band energies (13 atoms, 48 k-points, with a search for the band edges over many further k-points): 8 s on 16 vCPUs (AMD EPYC)."]}}